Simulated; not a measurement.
{"material": "amorphous SiO₂/largely crystalline HfO₂ with an oxide layer of Tm, at 3.6×10¹⁴ cations/cm²", "family": "thinner and thicker dipole layers between amorphous silica and largely crystalline hafnia", "design": {"dopant": "Tm", "codopant": null, "share": 50, "cations": 4}, "added_cations_1e14_per_cm2": {"Tm": 3.63}, "method": "Learned potentials made this structure. NEP89 quenched the two films, and PET-MAD relaxed them, and then, with every mass set to 25 u, melted the middle of the stack at 5000 K, held it at 3200 K for 4.5 ps, cooled it to 1400 K in 9 ps and then to 100 K, and relaxed it. r²SCAN in our DFT code at 500 eV (PAW, Γ point, dipole correction) then relaxed it for up to 12 steps, towards 0.12 eV/Å. Atoms tagged 0 stayed where the potentials put them, and those tagged 2 moved as one body. The undoped stacks' and crystalline oxides' values were calculated beforehand in our DFT code, with the same PAW files. A threshold shift is the vacuum step of a blank, which is the same stack with a layer of HfO₂, less this stack's. The learned potential is poor for open 4f shells, so it melted Lu in place of Tm, and only the DFT relaxation tells the two apart. There Tm is trivalent, with its 4f electrons held in the core, so their levels are left out of the gap. The blank's layer has as many cations as this one. What HSE06 adds to the blank is taken from a blank with eight. No cell was tested for whether bonds still join the silica to the hafnia.", "check_against_measurements": "At this dose the method failed its check. With La, Al and Y, mean shifts from the blank were 0.165 V off, where predicting no shift gives 0.166, though the three came out in the measured order. From the stack with no layer, which wasn't the check's zero, they were 0.05 V off. The measured values were interpolated or scaled from other doses, and the other elements and quantities are unchecked at this one. No measured shift was compared for Tm.", "limits": "There is no silicon channel, gate metal or fixed charge, and the layer was put at the interface by hand. The potentials have no explicit long-range electrostatics. PET-MAD's energies favour large dipoles more than r²SCAN's do, so it probably exaggerates differences between layers. The slab's free faces can set its gap. The melt's height is fixed by an assumed volume for each oxide, which the added thickness mostly repeats.", "note": "This is one small glass. Its step scatters from glass to glass by 0.6 to 1.2 V, depending on the layer, so only the mean of many is a prediction. A state's shares are as our DFT code divides it among the atoms, and another division would give other shares.", "caution": "Some of these results are doubtful; see the notes after them.", "zero_of_the_shifts": "The blank only adds HfO₂ to HfO₂, which should shift nothing, yet its vacuum step lies 0.21 ± 0.05 V from that of the stack with no layer, for an unknown cause. So the zero of these shifts is unsure by about that much, and those from the blank were mostly more negative than the measured ones. This layer's mean shift is negative from the blank and positive from the stack with no layer, so the calculation doesn't show which way it moves a threshold.", "threshold_shift_of_all_cells_V": {"mean": -0.012, "standard_error": 0.068, "cells": 128, "mean_from_the_stack_with_no_layer": 0.201}, "r2SCAN": {"vacuum_step_hafnia_less_silica_eV": -1.38, "slab_gap_eV": 4.133, "highest_filled_state_shares": {"Si": 0.0, "O": 0.94, "Hf": 0.04, "Tm": 0.02}, "lowest_empty_state_shares": {"Si": 0.0, "O": 0.4, "Hf": 0.59, "Tm": 0.01}, "threshold_shift_V": -0.593, "largest_force_left_eV_per_angstrom": 0.086, "dopants": {"Tm": {"effective_coordination_number": 4.58, "oxygen_bond_angstrom": 2.212, "share_of_its_oxygens_on_Si": 0.38, "share_of_its_oxygens_on_Hf": 0.75}}, "Si_O_Si_bridges": 44, "oxygens_on_one_Si": 8, "O_O_bonds": 0}, "structure_from_the_learned_potentials": {"cell_angstrom": [10.5, 10.5, 28.0], "elements": "Si O O O O O Si Si Si O O Si O O O O Si O Si O O Si Si O O O Si O O Si O O Si Si O Si O Si O O Si Si Si O O O O O Si O O O O O O O O O Si O O O Si O Si O Si O O O Si O Hf Hf Hf O O O O O O O O O O O O Hf Hf Hf O O Hf Hf Hf O Hf Hf O Hf Hf O O O O O Hf O O O Hf Hf O Hf O O O Hf O Hf O O O O O O O O Hf O O O O O O Hf Hf Hf O Hf O O O O O Tm Tm O O O Tm O O Tm", "tags": "1110001011101001010110000001010001111000110010010101001010110110100101012222112221122111111211222121212111221111211122122111122222122121222111221111111111", "positions_angstrom": [[8.896, 5.238, 11.512], [8.94, 5.146, 9.922], [7.65, 10.371, 10.269], [1.648, 9.165, 5.688], [3.771, 7.743, 5.31], [7.476, 1.032, 5.951], [0.312, 3.962, 13.22], [8.667, 5.42, 8.364], [7.009, 4.396, 13.532], [1.152, 0.793, 12.701], [3.362, 2.574, 10.793], [5.131, 8.196, 6.097], [9.936, 7.933, 14.231], [7.151, 5.95, 8.244], [3.136, 3.356, 7.254], [2.446, 5.331, 15.632], [9.757, 3.975, 6.342], [7.417, 5.196, 12.167], [4.71, 3.02, 7.226], [5.425, 1.043, 10.498], [1.866, 4.265, 9.504], [0.182, 9.459, 6.304], [2.316, 7.725, 6.007], [6.136, 0.165, 7.974], [9.752, 8.157, 5.967], [8.655, 4.036, 7.531], [6.038, 0.501, 6.414], [0.173, 8.969, 11.955], [9.465, 2.635, 5.537], [2.496, 3.93, 10.974], [4.958, 1.707, 6.288], [1.26, 6.576, 5.587], [10.224, 6.617, 6.152], [4.629, 8.066, 11.089], [7.714, 5.113, 14.756], [4.902, 2.546, 10.321], [5.346, 4.751, 13.438], [5.891, 5.716, 7.256], [1.317, 1.88, 8.555], [0.708, 3.971, 7.059], [6.162, 10.396, 9.592], [5.042, 5.149, 11.808], [0.189, 0.71, 8.714], [9.818, 6.382, 7.723], [8.1, 8.589, 12.278], [0.458, 9.828, 7.88], [9.933, 0.17, 5.588], [5.626, 3.816, 11.036], [9.016, 1.282, 6.305], [1.509, 3.714, 12.187], [6.062, 6.858, 6.082], [0.084, 0.438, 10.262], [9.345, 1.273, 7.925], [4.539, 5.926, 8.147], [3.499, 7.626, 9.977], [2.402, 7.455, 7.617], [9.706, 6.556, 11.949], [9.585, 5.311, 5.414], [0.059, 0.091, 11.825], [3.444, 5.124, 11.527], [4.741, 8.423, 7.668], [5.433, 6.668, 11.444], [9.572, 7.999, 12.64], [5.104, 2.772, 8.77], [7.751, 10.14, 11.88], [5.697, 9.625, 5.591], [1.774, 3.389, 8.124], [9.54, 3.944, 12.225], [5.662, 4.224, 6.656], [7.218, 2.823, 13.668], [3.788, 7.325, 8.424], [5.591, 8.997, 10.154], [4.415, 4.501, 22.25], [7.915, 9.754, 22.268], [6.164, 1.837, 21.153], [7.915, 0.722, 20.876], [0.114, 9.864, 17.505], [8.18, 7.425, 16.793], [6.166, 8.459, 22.637], [4.416, 3.248, 20.665], [7.918, 8.503, 20.683], [5.506, 5.86, 16.314], [5.096, 2.675, 16.566], [6.162, 5.648, 22.682], [6.161, 0.402, 22.689], [6.86, 4.555, 18.201], [3.725, 4.535, 17.889], [4.523, 6.368, 18.028], [4.125, 9.399, 18.72], [7.715, 1.108, 14.514], [4.256, 8.182, 17.204], [4.415, 0.721, 20.868], [9.505, 8.958, 16.06], [7.565, 5.564, 16.642], [4.414, 9.755, 22.265], [0.914, 0.722, 20.869], [0.914, 4.502, 22.255], [8.13, 3.047, 18.329], [4.417, 8.5, 20.681], [4.377, 2.728, 18.42], [7.913, 4.501, 22.253], [4.152, 8.804, 12.417], [2.664, 0.405, 22.686], [4.325, 0.624, 17.75], [6.162, 9.756, 18.847], [6.174, 7.083, 18.994], [2.666, 7.091, 21.162], [9.661, 3.209, 22.628], [0.402, 5.289, 14.15], [7.772, 1.979, 16.594], [0.977, 1.068, 18.322], [0.983, 8.222, 18.504], [9.668, 8.461, 22.638], [7.692, 8.414, 18.6], [9.265, 4.365, 17.14], [2.589, 2.046, 19.065], [7.915, 5.976, 20.87], [9.664, 1.84, 21.157], [0.295, 2.798, 14.352], [9.666, 7.092, 21.163], [2.666, 5.65, 22.683], [2.238, 9.466, 14.786], [8.008, 9.842, 17.211], [9.619, 7.617, 19.056], [6.1, 0.179, 15.335], [2.666, 3.209, 22.62], [0.91, 3.249, 20.671], [9.666, 0.404, 22.69], [2.665, 1.838, 21.151], [7.914, 3.249, 20.668], [1.231, 1.958, 16.575], [9.664, 5.649, 22.683], [0.916, 5.974, 20.869], [2.73, 7.203, 19.009], [0.915, 8.5, 20.681], [6.319, 0.655, 17.281], [0.915, 9.756, 22.264], [6.165, 7.092, 21.161], [6.163, 3.207, 22.622], [1.514, 0.896, 14.653], [9.428, 0.109, 14.945], [3.312, 1.47, 14.325], [4.416, 5.974, 20.864], [2.665, 8.462, 22.635], [6.315, 2.016, 18.965], [0.643, 4.092, 16.048], [4.359, 10.179, 14.023], [2.167, 9.89, 18.82], [6.64, 0.149, 12.929], [0.598, 7.534, 16.611], [1.535, 7.17, 14.818], [9.046, 0.552, 12.335], [9.738, 1.881, 18.988], [4.295, 4.294, 15.539]]}, "structure_after_r2SCAN": {"cell_angstrom": [10.5, 10.5, 28.0], "elements": "Si O O O O O Si Si Si O O Si O O O O Si O Si O O Si Si O O O Si O O Si O O Si Si O Si O Si O O Si Si Si O O O O O Si O O O O O O O O O Si O O O Si O Si O Si O O O Si O Hf Hf Hf O O O O O O O O O O O O Hf Hf Hf O O Hf Hf Hf O Hf Hf O Hf Hf O O O O O Hf O O O Hf Hf O Hf O O O Hf O Hf O O O O O O O O Hf O O O O O O Hf Hf Hf O Hf O O O O O Tm Tm O O O Tm O O Tm", "tags": "1110001011101001010110000001010001111000110010010101001010110110100101012222112221122111111211222121212111221111211122122111122222122121222111221111111111", "positions_angstrom": [[9.015, 5.201, 11.479], [9.005, 5.107, 9.894], [7.708, 10.342, 10.252], [1.648, 9.165, 5.688], [3.771, 7.743, 5.31], [7.476, 1.032, 5.951], [0.42, 3.914, 13.212], [8.667, 5.42, 8.364], [7.169, 4.327, 13.484], [1.244, 0.786, 12.662], [3.415, 2.514, 10.779], [5.131, 8.196, 6.097], [10.126, 7.875, 14.159], [7.151, 5.95, 8.244], [3.136, 3.356, 7.254], [2.674, 5.273, 15.548], [9.757, 3.975, 6.342], [7.529, 5.134, 12.111], [4.71, 3.02, 7.226], [5.434, 0.952, 10.465], [1.921, 4.252, 9.51], [0.182, 9.459, 6.304], [2.316, 7.725, 6.007], [6.136, 0.165, 7.974], [9.752, 8.157, 5.967], [8.655, 4.036, 7.531], [6.038, 0.501, 6.414], [0.244, 8.97, 11.877], [9.465, 2.635, 5.537], [2.586, 3.89, 10.959], [4.958, 1.707, 6.288], [1.26, 6.576, 5.587], [10.224, 6.617, 6.152], [4.747, 7.976, 11.059], [7.92, 5.042, 14.682], [4.953, 2.468, 10.31], [5.507, 4.689, 13.4], [5.891, 5.716, 7.256], [1.317, 1.88, 8.555], [0.708, 3.971, 7.059], [6.216, 10.332, 9.574], [5.185, 5.06, 11.768], [0.189, 0.71, 8.714], [9.818, 6.382, 7.723], [8.201, 8.564, 12.289], [0.458, 9.828, 7.88], [9.933, 0.17, 5.588], [5.733, 3.695, 11.037], [9.016, 1.282, 6.305], [1.623, 3.686, 12.19], [6.062, 6.858, 6.082], [0.064, 0.474, 10.263], [9.345, 1.273, 7.925], [4.539, 5.926, 8.147], [3.55, 7.601, 9.991], [2.402, 7.455, 7.617], [9.813, 6.532, 11.892], [9.585, 5.311, 5.414], [0.126, 0.094, 11.813], [3.582, 5.048, 11.509], [4.741, 8.423, 7.668], [5.558, 6.573, 11.356], [9.69, 7.973, 12.595], [5.104, 2.772, 8.77], [7.818, 10.1, 11.859], [5.697, 9.625, 5.591], [1.774, 3.389, 8.124], [9.662, 3.91, 12.196], [5.662, 4.224, 6.656], [7.36, 2.754, 13.638], [3.788, 7.325, 8.424], [5.698, 8.904, 10.112], [4.66, 4.368, 22.162], [8.161, 9.62, 22.18], [6.41, 1.703, 21.065], [8.16, 0.588, 20.788], [0.375, 9.758, 17.435], [8.392, 7.325, 16.706], [6.412, 8.326, 22.549], [4.661, 3.115, 20.577], [8.164, 8.37, 20.595], [5.715, 5.711, 16.221], [5.365, 2.546, 16.495], [6.408, 5.515, 22.594], [6.407, 0.269, 22.601], [7.053, 4.418, 18.122], [3.934, 4.384, 17.774], [4.744, 6.227, 17.925], [4.368, 9.267, 18.631], [7.948, 1.049, 14.465], [4.49, 8.048, 17.108], [4.66, 0.587, 20.78], [9.731, 8.873, 16.006], [7.76, 5.466, 16.574], [4.66, 9.622, 22.177], [1.16, 0.589, 20.781], [1.16, 4.369, 22.167], [8.362, 2.941, 18.252], [4.663, 8.367, 20.593], [4.627, 2.598, 18.336], [8.159, 4.368, 22.165], [4.321, 8.679, 12.423], [2.91, 0.272, 22.598], [4.571, 0.494, 17.663], [6.394, 9.616, 18.771], [6.401, 6.947, 18.893], [2.912, 6.958, 21.074], [9.907, 3.076, 22.54], [0.553, 5.235, 14.141], [8.02, 1.866, 16.507], [1.222, 0.955, 18.246], [1.226, 8.11, 18.423], [9.913, 8.328, 22.55], [7.927, 8.285, 18.524], [9.463, 4.281, 17.094], [2.84, 1.915, 18.984], [8.161, 5.843, 20.782], [9.91, 1.706, 21.069], [0.408, 2.749, 14.342], [9.912, 6.959, 21.075], [2.912, 5.516, 22.595], [2.415, 9.456, 14.71], [8.282, 9.748, 17.193], [9.864, 7.487, 18.966], [6.374, 0.049, 15.282], [2.912, 3.076, 22.533], [1.156, 3.116, 20.583], [9.911, 0.271, 22.602], [2.91, 1.705, 21.063], [8.16, 3.116, 20.58], [1.472, 1.895, 16.517], [9.91, 5.516, 22.595], [1.162, 5.841, 20.781], [2.962, 7.067, 18.917], [1.161, 8.366, 20.593], [6.574, 0.526, 17.221], [1.16, 9.623, 22.176], [6.411, 6.958, 21.073], [6.409, 3.074, 22.534], [1.712, 0.854, 14.601], [9.659, 0.034, 14.911], [3.511, 1.458, 14.268], [4.662, 5.841, 20.776], [2.91, 8.328, 22.547], [6.569, 1.883, 18.886], [0.859, 4.04, 16.037], [4.603, 10.153, 13.96], [2.421, 9.769, 18.748], [6.692, 0.122, 12.872], [0.831, 7.431, 16.521], [1.754, 7.088, 14.719], [9.105, 0.519, 12.364], [9.979, 1.764, 18.903], [4.474, 4.126, 15.452]]}, "notes_on_the_results": {"known_limit": "Where our DFT code holds a lanthanide's 4f shell in the core, it uses pslibrary's PAW files with an added f projector. That projector was set by agreement with VASP, so a repeat in VASP isn't wholly independent. "}, "run_times": ["melt and quench of 2 cells with the learned potential PET-MAD, 64 runs (154 atoms): 1,906 to 5,126 s each on 4 vCPUs (AMD EPYC, Intel Xeon).", "r²SCAN relaxation in our DFT code, 128 runs (154 atoms): 114 to 823 s each on 16 vCPUs (AMD EPYC, Intel Xeon).", "HSE06 single point in our DFT code, 4 runs (154 atoms): 477 to 564 s each on 16 vCPUs (AMD EPYC)."]}